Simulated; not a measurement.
{"formula": "C14H6S4", "space_group": "C2/c", "property": "band gap", "method": {"name": "HSE06, without phonons or spin–orbit coupling, but for the values that name the coupling", "program": "dft", "known_error": ""}, "notes": ["Coordinates of k are in the reciprocal axes of the conventional cell."], "values": {"band_gap_eV": 2.84, "gap_type": "indirect", "valence_top_at": "zone-boundary point k = (0.5, 0.5, 0)", "conduction_bottom_at": "Γ", "least_direct_gap_eV": 2.89, "least_direct_gap_at": "zone-boundary point k = (0.5, 0.5, 0)", "band_gap_with_spin_orbit_eV": 2.84}, "structure": {"cell": {"a": 18.337, "b": 4.309, "c": 14.78, "beta": 95.96}, "sites": [["C", "8f", 0.0273, 0.0728, 0.4155], ["C", "8f", 0.0394, 0.1939, 0.0632], ["C", "8f", 0.0658, 0.1188, 0.9785], ["C", "8f", 0.09, 0.3937, 0.1143], ["C", "8f", 0.1516, 0.4693, 0.0719], ["C", "8f", 0.1768, 0.2648, 0.7059], ["C", "8f", 0.2013, 0.3328, 0.6237], ["H", "8f", 0.0481, 0.1292, 0.3514], ["H", "8f", 0.2031, 0.1196, 0.7592], ["H", "8f", 0.2521, 0.2442, 0.6026], ["S", "8f", 0.094, 0.4372, 0.7199], ["S", "8f", 0.1506, 0.2921, 0.9662]], "relaxed_in": "r²SCAN+rVV10", "starting_structure": "a measured one from the Crystallography Open Database"}, "ground_state": {"method": "r²SCAN+rVV10", "program": "dft", "energy_above_hull_meV_per_atom": 196, "band_gap_eV": 2.29, "magnetic_order": "none"}, "notes_on_the_results": {"notes": ["Spin–orbit coupling doesn't change the gap in r²SCAN on this structure, and so is taken not to change HSE06's."]}, "run_times": {"this_property": ["HSE06 single point with band energies (48 atoms, 20 k-points, bands at 4 k-points): 32 s on 32 vCPUs (AMD EPYC).", "r²SCAN single point, 2 runs (48 atoms): 7 s (20 k-points) and 14 s (80 k-points) on 16 vCPUs (AMD EPYC).", "r²SCAN single point with band energies, 2 runs (48 atoms, 20 k-points): 13 s (bands at 28 k-points) and 14 s (bands at 64 k-points) on 16 vCPUs (AMD EPYC).", "r²SCAN+SOC single point with band energies (48 atoms, 20 k-points, with a search for the band edges over many further k-points): 31 s on 16 vCPUs (AMD EPYC).", "Together these used 38 vCPU-minutes.", "Of these, the runs added for a study of the band edges with spin–orbit coupling (methods run: r²SCAN, r²SCAN+SOC) used 21 vCPU-minutes.", "A calculation may also rest on runs that weren't added for it."]}}